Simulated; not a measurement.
{"material": "P2₁3 PdGa(100) on Fm-3m ErSb(100)", "family": "joints between two conductors", "design": {"substrate": "ErSb", "film": "PdGa", "fit": 1}, "method": "One abrupt interface between two stoichiometric slabs in vacuum, at 0 K, with the film strained to the substrate. Indices are on the axes of each space group's standard setting. Each crystal was relaxed beforehand in r²SCAN+rVV10 in VASP. The learned potential PET-MAD ranked its faces and endings, and with D3 chose the arrangement, and but for magnetic metals and some other magnets set the film's thinning and inner displacements and each slab's far face, which DFT holds as they are. r²SCAN+rVV10 in our DFT code (PAW, 480 eV, dipole correction) relaxed up to 6 Å on each side of the interface, and the same atoms of each slab alone, for up to three pairs of endings. The values are those of the pair with the highest work of separation less the cost of its two cuts, which is the potential's less what the bare slabs gain in DFT.", "check_against_measurements": {"summary": "The works were compared with published values for 30 pairs. The 6 pairs of solid elements, whose values rest on estimated surface energies, were 0.27 J/m² off (root mean square), but the 24 of a metal on a carbide, nitride or boride, mostly measured as liquid drops and then raised by 28% (the median by which the solid metals' calculated surface energies exceed their liquids' measured surface tensions), were 1.3 J/m² too high on average, and their differences hardly beat predicting none (1.15 against 1.26 J/m²). The work functions of 41 faces, nearly all of elements, were 0.31 eV off, and 0.11 eV too low on average. Works between other compounds, and the distance, are unchecked. About a fifth of the library was added after this comparison: most of its magnets, ordered alloys and semimetals, every crystal of over 24 atoms, and those with Pr, Nd or a noble gas.", "properties": {"work of separation": {"bar": "missed, with an error in a change of 1.18 J/m², against a bar of 0.45 and 1.44 for predicting no change", "least_change_taken_as_resolved": "1.45 J/m²"}, "contact potential": {"bar": "missed, with an error in a change of 0.41 eV, against a bar of 0.30 and 0.82 for predicting no change", "least_change_taken_as_resolved": "0.45 eV"}}}, "known_limit": "Where our DFT code holds a lanthanide's 4f shell in the core, it uses pslibrary's PAW files with an added f projector. That projector was set by agreement with VASP, so a repeat in VASP isn't wholly independent.", "warnings": ["The 4f electrons of Er are held in the core, as for a trivalent atom, by pslibrary's PAW files with an added f projector that was set by agreement with VASP.", "Nothing tests how far the two crystals would react in time, or whether this interface could be grown. Other faces, endings or oxygen contents can give very different values."], "caution": "Some of these results are doubtful; see the notes after them.", "substrate": {"formula": "ErSb", "space_group": "Fm-3m", "lattice_lengths_A": [6.12, 6.12, 6.12], "face": "(100)", "cells_in_the_ending": 1, "outer_planes_before_relaxing": "ErSb, ErSb at 3.1 Å", "on_the_relaxed_bare_face": "each element's outermost atom lies at a depth of 0.0 Å for Sb and 0.3 Å for Er", "bare_work_function_eV": 4.14}, "film": {"formula": "PdGa", "space_group": "P2_13", "lattice_lengths_A": [4.889, 4.889, 4.889], "face": "(100)", "cells_in_the_ending": 1, "outer_planes_before_relaxing": "PdGa, PdGa at 1.0 Å, PdGa at 2.5 Å", "on_the_relaxed_bare_face": "each element's outermost atom lies at a depth of 0.0 Å for Ga and 0.0 Å for Pd", "note": "The lattice lengths are the unstrained crystal's, and the bare levels the strained film's.", "bare_work_function_eV": 4.5}, "fit": "4 cells of PdGa(100) on 5 of ErSb(100), with [001] along [01-3], in 93.6 Å² and 120 atoms; the film is strained by −1.1% and −1.1% in the plane and +1.3% along its normal", "values": {"work_of_separation_J_per_m2": 1.36, "shortest_distance_across_A": 2.73, "contact_potential_eV": 0.36}, "standard_errors": {}, "definitions": {"work_of_separation_J_per_m2": "The energy to part the interface into two relaxed slabs, with the film still strained.", "shortest_distance_across_A": "The shortest distance between an atom of the substrate and one of the film.", "contact_potential_eV": "The film's work function less the substrate's, on the bare faces that join."}, "search": ["the learned potential PET-MAD, with D3's dispersion, relaxed 32 placings, and has a work of separation of 1.53 J/m² for this one", "ErSb ends, before relaxing and in one cell of its face, in ErSb, ErSb at 3.1 Å", "PdGa ends, before relaxing and in one cell of its face, in PdGa, PdGa at 1.0 Å, PdGa at 2.5 Å", "PdGa is chiral, and the search may have laid it in either hand", "the potential has no spin, and was given Y in place of Er"], "other_endings": [], "bonding": "shortest distance across 2.73 Å (Pd–Sb, the film's atom first); contacts within 1.17 times their covalent radii and 0.7 Å of both atoms' shortest: Pd–Sb 4.3 per nm² at 2.73–2.83 Å, Ga–Sb 3.2 per nm² at 2.84–2.98 Å, Pd–Er 6.4 per nm² at 2.92–3.56 Å, Ga–Er 6.4 per nm² at 3.00–3.51 Å", "structure": {"cell_A": [[4.327, 8.654, 0.0], [-8.654, 4.327, 0.0], [0.0, 0.0, 35.84]], "symbols": "Er Sb Er Sb Er Sb Er Sb Er Sb Er Sb Er Sb Er Sb Er Sb Er Sb Er Sb Er Sb Er Sb Er Sb Er Sb Er Sb Er Sb Er Sb Er Sb Er Sb Pd Ga Ga Pd Pd Ga Ga Pd Pd Ga Ga Pd Pd Ga Ga Pd Pd Ga Ga Pd Pd Ga Ga Pd Pd Ga Ga Pd Pd Ga Ga Pd Pd Ga Ga Pd Pd Ga Ga Pd Pd Ga Ga Pd Pd Ga Ga Pd Pd Ga Ga Pd Pd Ga Ga Pd Pd Ga Ga Pd Pd Ga Ga Pd Pd Ga Ga Pd Pd Ga Ga Pd Pd Ga Ga Pd Pd Ga Ga Pd", "substrate_atoms": 40, "positions_from_the_learned_potential_A": [[-2.17, 6.5, 6.93], [-4.33, 4.34, 6.66], [-4.33, 4.33, 9.84], [-2.17, 6.5, 9.92], [-2.16, 6.52, 12.98], [-4.36, 4.37, 12.91], [-4.43, 4.34, 15.94], [-2.14, 6.55, 16.05], [-2.17, 10.83, 6.93], [-4.33, 8.66, 6.66], [-4.33, 8.66, 9.84], [-2.17, 10.83, 9.92], [-2.16, 10.8, 12.96], [-4.34, 8.65, 13.01], [-4.32, 8.58, 16.2], [-2.22, 10.79, 16.02], [-6.5, 6.5, 6.93], [-0.0, 0.01, 6.66], [-0.0, 0.01, 9.84], [-6.49, 6.5, 9.92], [-6.52, 6.52, 12.99], [-0.01, 0.01, 12.9], [-0.0, 0.04, 15.89], [-6.57, 6.5, 16.19], [2.16, 6.5, 6.93], [-0.0, 4.34, 6.66], [-0.0, 4.33, 9.84], [2.16, 6.5, 9.92], [2.18, 6.48, 13.0], [-0.01, 4.36, 12.97], [-0.01, 4.42, 16.09], [2.24, 6.5, 16.12], [-2.17, 2.17, 6.93], [-0.0, 8.66, 6.66], [-0.0, 8.66, 9.84], [-2.17, 2.17, 9.92], [-2.18, 2.21, 13.01], [0.03, 8.66, 12.98], [0.12, 8.73, 16.08], [-2.17, 2.29, 16.08], [-1.01, 4.7, 29.12], [-1.28, 2.16, 29.18], [1.12, 3.54, 28.45], [-7.78, 5.32, 28.24], [-1.71, 1.19, 26.74], [-1.48, 3.81, 26.76], [-8.24, 4.48, 25.86], [0.63, 2.7, 25.79], [-1.11, 4.67, 24.38], [-1.34, 2.01, 24.3], [1.07, 3.53, 23.42], [-7.79, 5.28, 23.37], [-1.73, 1.16, 21.9], [-1.47, 3.79, 21.86], [-8.21, 4.47, 20.93], [0.66, 2.68, 20.98], [-1.05, 4.65, 19.45], [-1.29, 2.02, 19.28], [1.16, 3.6, 18.68], [-7.7, 5.35, 18.52], [1.15, 9.03, 29.12], [0.88, 6.49, 29.18], [3.29, 7.87, 28.45], [-5.62, 9.65, 28.24], [0.45, 5.52, 26.74], [0.69, 8.14, 26.76], [-6.07, 8.81, 25.86], [2.79, 7.03, 25.79], [1.06, 8.99, 24.38], [0.82, 6.34, 24.3], [3.24, 7.85, 23.4], [-5.61, 9.62, 23.36], [0.43, 5.5, 21.92], [0.66, 8.12, 21.86], [-6.06, 8.79, 20.96], [2.76, 7.03, 20.94], [1.02, 9.01, 19.44], [0.76, 6.45, 19.26], [3.21, 8.01, 18.62], [-5.68, 9.73, 18.55], [-5.34, 6.87, 29.12], [-5.61, 4.32, 29.18], [-3.2, 5.7, 28.45], [-3.46, 3.15, 28.24], [-6.04, 3.35, 26.74], [-5.8, 5.97, 26.76], [-3.91, 2.31, 25.86], [-3.7, 4.87, 25.79], [-5.43, 6.83, 24.38], [-5.67, 4.17, 24.3], [-3.25, 5.69, 23.41], [-3.44, 3.13, 23.36], [-6.05, 3.34, 21.89], [-5.79, 5.95, 21.88], [-3.9, 2.3, 20.95], [-3.67, 4.85, 20.94], [-5.35, 6.8, 19.45], [-5.6, 4.16, 19.3], [-3.21, 5.68, 18.55], [-3.38, 3.13, 18.45], [-3.17, 11.19, 29.12], [-3.44, 8.65, 29.18], [-1.04, 10.03, 28.45], [-1.29, 7.48, 28.24], [-3.87, 7.68, 26.74], [-3.64, 10.3, 26.76], [-1.75, 6.64, 25.86], [-1.54, 9.19, 25.79], [-3.27, 11.16, 24.38], [-3.51, 8.5, 24.3], [-1.08, 10.02, 23.38], [-1.29, 7.46, 23.36], [-3.87, 7.66, 21.91], [-3.65, 10.29, 21.86], [-1.73, 6.63, 20.94], [-1.56, 9.2, 20.89], [-3.27, 11.18, 19.44], [-3.55, 8.58, 19.35], [-1.1, 10.16, 18.51], [-1.38, 7.53, 18.47]], "relaxed_positions_A": [[-2.17, 6.5, 6.93], [-4.33, 4.34, 6.66], [-4.33, 4.33, 9.84], [-2.17, 6.5, 9.92], [-2.18, 6.53, 12.94], [-4.36, 4.38, 12.92], [-4.48, 4.36, 15.95], [-2.21, 6.6, 15.99], [-2.17, 10.83, 6.93], [-4.33, 8.66, 6.66], [-4.33, 8.66, 9.84], [-2.17, 10.83, 9.92], [-2.17, 10.82, 12.93], [-4.36, 8.66, 12.95], [-4.38, 8.65, 16.07], [-2.23, 10.8, 15.95], [-6.5, 6.5, 6.93], [-0.0, 0.01, 6.66], [-0.0, 0.01, 9.84], [-6.49, 6.5, 9.92], [-6.54, 6.54, 12.97], [-0.03, 0.02, 12.87], [-0.03, 0.02, 15.84], [-6.64, 6.53, 16.12], [2.16, 6.5, 6.93], [-0.0, 4.34, 6.66], [-0.0, 4.33, 9.84], [2.16, 6.5, 9.92], [2.15, 6.49, 12.97], [-0.03, 4.37, 12.97], [-0.11, 4.47, 16.1], [2.18, 6.54, 16.07], [-2.17, 2.17, 6.93], [-0.0, 8.66, 6.66], [-0.0, 8.66, 9.84], [-2.17, 2.17, 9.92], [-2.2, 2.22, 12.96], [-0.0, 8.67, 12.93], [0.07, 8.77, 16.01], [-2.2, 2.3, 16.0], [-0.99, 4.66, 29.12], [-1.25, 2.11, 29.18], [1.15, 3.5, 28.45], [-7.76, 5.27, 28.25], [-1.69, 1.14, 26.75], [-1.45, 3.77, 26.77], [-8.21, 4.43, 25.86], [0.65, 2.66, 25.8], [-1.08, 4.62, 24.38], [-1.32, 1.96, 24.31], [1.11, 3.48, 23.41], [-7.73, 5.26, 23.34], [-1.7, 1.1, 21.9], [-1.43, 3.75, 21.85], [-8.2, 4.45, 20.94], [0.67, 2.64, 20.92], [-0.99, 4.63, 19.42], [-1.28, 2.01, 19.26], [1.22, 3.58, 18.64], [-7.68, 5.32, 18.45], [1.18, 8.99, 29.12], [0.91, 6.44, 29.18], [3.31, 7.82, 28.45], [-5.6, 9.6, 28.25], [0.48, 5.47, 26.75], [0.71, 8.09, 26.77], [-6.05, 8.76, 25.86], [2.82, 6.99, 25.8], [1.08, 8.95, 24.38], [0.84, 6.29, 24.31], [3.27, 7.81, 23.4], [-5.57, 9.59, 23.35], [0.49, 5.44, 21.91], [0.68, 8.11, 21.85], [-6.01, 8.77, 20.94], [2.77, 7.0, 20.89], [1.04, 9.01, 19.42], [0.78, 6.45, 19.27], [3.25, 8.0, 18.59], [-5.63, 9.73, 18.48], [-5.31, 6.82, 29.12], [-5.58, 4.28, 29.18], [-3.18, 5.66, 28.45], [-3.43, 3.11, 28.25], [-6.01, 3.31, 26.75], [-5.78, 5.93, 26.77], [-3.89, 2.27, 25.86], [-3.68, 4.82, 25.8], [-5.41, 6.79, 24.38], [-5.65, 4.13, 24.31], [-3.21, 5.65, 23.39], [-3.4, 3.09, 23.34], [-6.01, 3.27, 21.89], [-5.75, 5.9, 21.84], [-3.86, 2.28, 20.93], [-3.65, 4.8, 20.89], [-5.31, 6.79, 19.44], [-5.58, 4.14, 19.27], [-3.14, 5.69, 18.52], [-3.35, 3.14, 18.39], [-3.15, 11.15, 29.12], [-3.42, 8.61, 29.18], [-1.02, 9.99, 28.45], [-1.27, 7.44, 28.25], [-3.85, 7.64, 26.75], [-3.62, 10.26, 26.77], [-1.72, 6.6, 25.86], [-1.51, 9.15, 25.8], [-3.25, 11.11, 24.38], [-3.48, 8.45, 24.31], [-1.06, 9.96, 23.38], [-1.25, 7.42, 23.34], [-3.83, 7.61, 21.9], [-3.63, 10.25, 21.85], [-1.68, 6.6, 20.92], [-1.56, 9.15, 20.82], [-3.25, 11.17, 19.47], [-3.53, 8.58, 19.28], [-1.08, 10.15, 18.46], [-1.3, 7.52, 18.4]], "largest_force_eV_per_A": 0.018}, "notes_on_the_results": {"warnings": ["ErSb has few states at its Fermi level, which its faces, strain or doping can therefore move, and it's calculated without spin–orbit coupling."]}, "run_times": ["structure search with the learned potential PET-MAD and D3 (120 atoms): 139 s on 16 vCPUs (AMD EPYC).", "r²SCAN+rVV10 relaxation of a slab in our DFT code, 3 runs (40 to 120 atoms): 33 to 394 s each on 16 vCPUs (AMD EPYC, Intel Xeon).", "r²SCAN+rVV10 single point of a slab in our DFT code (120 atoms): 616 s on 60 vCPUs (Intel Xeon).", "r²SCAN+rVV10 single point of a slab in our DFT code, 2 runs (40 to 80 atoms): 39 to 581 s each on 16 vCPUs (AMD EPYC, Intel Xeon)."]}